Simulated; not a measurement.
{"formula": "VOF", "space_group": "Pnma", "property": "refractive index and optical absorption", "method": {"name": "r²SCAN+U by independent particles, moved to HSE06's gap, without excitons, local fields, phonons or spin–orbit coupling", "program": "dft", "known_error": "We have no test on magnets, and in our tests on 54 other crystals with direct gaps over 1.2 eV, it missed the refractive index measured below the gap by 3% on average."}, "notes": ["The onsets share the error of HSE06's gap. In our tests on seven magnetic oxides of Ti or V, HSE06's gap was 0.9 to 2.2 eV wider than the measured one.", "The remaining notes are on the crystal's structure and ground state.", "In our tests on oxides, the gap in r²SCAN with a U missed measured ones by 0.5 eV on average, and was about as often too wide as too narrow.", "r²SCAN+U can choose the wrong magnetic order, or give one to a crystal that really has none."], "caution": "Some of these results are doubtful; see the notes after them.", "values": {"refractive_index_at_long_wavelengths": 2.0, "electronic_permittivity": 4.01, "refractive_index_at_589_nm": 2.06, "refractive_index_at_589_nm_by_polarisation": {"along a": 2.12, "along b": 2.05, "along c": 2.0}, "birefringence_at_long_wavelengths": 0.102, "birefringence_at_589_nm": 0.117, "abbe_number": 23, "onset_of_direct_absorption_at_1_per_μm_eV": 3.22, "onset_above_band_gap_eV": 0.16, "onset_of_direct_absorption_at_10_per_μm_eV": 3.89, "direct_absorption_at_589_nm_per_μm": 0, "efficiency_of_an_ideal_solar_cell_0.5_μm_thick_by_direct_absorption_percent": 2.5}, "structure": {"cell": {"a": 7.094, "b": 3.247, "c": 5.157}, "sites": [["V", "4c", 0.1557, 0.25, 0.1347], ["O", "4c", 0.3738, 0.25, 0.3978], ["F", "4c", 0.3861, 0.25, 0.884]], "relaxed_in": "r²SCAN+U (U = 1 eV on V)", "starting_structure": "a calculated one from the Materials Project"}, "ground_state": {"method": "r²SCAN+U", "program": "dft", "energy_above_hull_meV_per_atom": 31, "magnetic_order": "ferromagnetic"}, "notes_on_the_results": {"notes": ["Every transition is moved up by 1.59 eV, which makes the least direct gap 3.05 eV, as in HSE06. That is also its band gap.", "The transition across r²SCAN+U's least direct gap, at Γ, is forbidden or nearly so: its Kane energy 2|p|²/m is under 0.01 eV. The first transition at that point whose mean Kane energy is 1 eV or more lies 2.64 eV higher.", "Some polarisation reaches 1 per μm at 3.15 eV, and at 3.24 eV all of them do, a spread of 0.09 eV. By axis, it is first reached at 3.23 eV along a, 3.24 eV along b and 3.15 eV along c.", "Up to 10 eV, the mean ε₂, smoothed by 0.1 eV, has peaks of 1.7 at 5.9 eV and 7.6 at 8.6 eV.", "Sunlight (AM1.5G) offers 1.6 mA/cm² above the band gap of 3.05 eV, of which a film 500 nm thick on a mirror, with no reflection at its front, absorbs 1.0. With only the radiative loss of a perfect absorber with that gap, a film's efficiency would be 2.5%. That is as uncertain as the absorption near the edge.", "The shift exceeds the gap that it corrects, so the strength of the absorption near the edge is uncertain. Where that absorption is strong, the index is uncertain too, even at long wavelengths. In a magnet one shift for all transitions is crude, and those within an ion's own shell, which colour many such crystals, are missing.", "The remaining notes are on the crystal's structure and ground state.", "The crystal lies 31 meV per atom above another structure of this formula, one from our own calculations in space group Pmn2_1.", "The gap depends on the magnetic order: on the k-points of the final runs in r²SCAN+U, an order with opposed spins at +6.7 meV per V has a gap about 0.5 eV wider than the given order's."]}, "run_times": {"this_property": ["HSE06 single point with band energies (12 atoms, 72 k-points, bands at 6 k-points, spin-polarised): 26 s on 16 vCPUs (Intel Xeon).", "r²SCAN+U single point with independent-particle optics (12 atoms, 360 k-points, 90-point k-mesh for the optics, 106 bands, k·p interpolation between the k-points, spin-polarised): 93 s on 4 vCPUs (Intel Xeon).", "r²SCAN+U single point with independent-particle optics (12 atoms, 360 k-points, 1 k-point for the optics, 36 empty bands, spin-polarised): 1.9 min on 4 vCPUs (Intel Xeon).", "Together these used 21 vCPU-minutes."]}}